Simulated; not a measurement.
{"formula": "NaOsTeO6", "space_group": "P312", "property": "effective masses", "method": {"name": "r²SCAN without spin–orbit coupling or phonons, as the bare bands' conductivity masses, averaged over each edge's carriers at 300 K", "program": "The DFT code and BoltzTraP2 26.3.1", "known_error": "We have no test on magnets or on bands as narrow as its holes', whose masses depend strongly on the functional, and whose real carriers often hop as small polarons."}, "notes": ["A carrier's mass is the harmonic mean over directions.", "The distance to the next band is the least at one k-point, among the states within 0.1 eV of the edge.", "The masses are averaged over magnetic domains.", "Spin–orbit coupling on its heavy atoms can change the masses markedly.", "The moments are held in their order, which a real crystal may have lost at 300 K. Another order, even of nearly the same energy, can halve or double a heavy mass.", "Values are capped at 50 mₑ. A heavier mass is only rough, and the interpolation's noise can make it far too light.", "The remaining notes are on the crystal's structure and ground state.", "The magnetic orders were compared without spin–orbit coupling, which is strong on Os, and can change which is lowest.", "r²SCAN can choose the wrong magnetic order, or give one to a crystal that really has none."], "caution": "Some of these results are doubtful; see the notes after them.", "structure": {"cell": {"a": 5.203, "c": 5.057}, "sites": [["Na", "1a", 0, 0, 0], ["Os", "1d", "1/3", "2/3", 0.5], ["Te", "1f", "2/3", "1/3", 0.5], ["O", "6l", -0.0015, 0.3695, 0.7091]], "relaxed_in": "r²SCAN", "starting_structure": "a calculated one from the Alexandria database"}, "values": {"electron_mass_mₑ": 1.7, "electron_masses_by_direction_mₑ": {"in the ab plane": 1.2, "along c": "over 50"}, "electron_density_of_states_mass_mₑ": 4.8, "effective_density_of_conduction_states_at_300_K_per_cm3": 2.7e+20, "distance_to_the_next_conduction_band_of_its_spin_eV": 0.42, "hole_mass_mₑ": 3.7, "hole_masses_by_direction_mₑ": {"in the ab plane": 2.5, "along c": "over 50"}, "hole_density_of_states_mass_mₑ": 8.2, "effective_density_of_valence_states_at_300_K_per_cm3": 5.9e+20, "distance_to_the_next_valence_band_of_its_spin_eV": 0.15}, "ground_state": {"method": "r²SCAN", "program": "dft", "energy_above_hull_meV_per_atom": 0, "magnetic_order": "antiferromagnetic"}, "notes_on_the_results": {"notes": ["Electrons: 1.17 mₑ in the ab plane and 170 along c, with a harmonic mean of 1.75. Their density-of-states mass, with all bands and valleys, is 4.82 mₑ. At the edge's own wavevector, the next band of its spin lies 0.57 eV higher. Among the states within 0.1 eV of the edge, that vertical distance falls to about 0.42 eV.", "Holes: 2.51 mₑ in the ab plane and 110 along c, with a harmonic mean of 3.73. Their density-of-states mass, with all bands and valleys, is 8.20 mₑ. At the edge's own wavevector, the next band of its spin lies 0.30 eV lower. Among the states within 0.1 eV of the edge, that vertical distance falls to about 0.15 eV.", "The gap of these bands, 0.94 eV, is well under HSE06's, 2.18, so their edges may be other states than the real ones, or have other shapes.", "The magnetic cell is twice as large as the crystal's primitive cell. That folds the bands, so the next band can be the same one, brought from another wavevector.", "The remaining notes are on the crystal's structure and ground state.", "A non-collinear magnetic order, of which none was calculated, is likely to be lower.", "Without a U, the gap in r²SCAN of a compound with moments on an open d shell can be several times too narrow."]}, "run_times": {"this_property": ["r²SCAN single point with band energies, 6 runs (18 atoms, 175 k-points, spin-polarised): from 10 s (bands at 1 k-point) to 1.7 min (bands at 290 k-points) on 16 vCPUs, summing to 5.2 min.", "BoltzTraP2, band interpolation and Boltzmann transport (18 atoms, 10 bands, 587 irreducible k-points): 7 s on 4 vCPUs (AMD EPYC).", "Together these used 83 vCPU-minutes."]}}